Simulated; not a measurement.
{"formula": "Ba2Mg6PdGa", "space_group": "R-3m", "property": "electric field gradients and quadrupole couplings", "method": {"name": "r²SCAN", "program": "our DFT code", "known_error": "In our tests on 74 crystals, 83 quadrupole couplings of various elements lay typically 10% from the measured ones, and within 25% four times in five, though small ones can be far off."}, "notes": ["The gradients are for atoms at rest. Vzz is the tensor's principal value of largest size. A coupling is the size of eQVzz/h, for the isotope's tabulated quadrupole moment Q (Stone, IAEA, INDC(NDS)-0833, 2021).", "The gradient at Pd is what is left of large parts that cancel. In our repeats of gradients over 0.3 × 10²¹ V/m² that passed our other checks, our DFT code's and VASP's sizes differed by over a quarter at 3 of 36 sites of Pd and 12 of 55 of Pt."], "caution": "Some of these results are doubtful; see the notes after them.", "structure": {"cell": {"a": 7.15, "c": 19.133}, "sites": [["Ba", "6c", 0, 0, 0.2133], ["Mg", "18h", 0.1458, 0.8542, 0.6107], ["Pd", "3a", 0, 0, 0], ["Ga", "3b", 0, 0, 0.5]], "relaxed_in": "r²SCAN", "starting_structure": "a calculated one from the Alexandria database"}, "values": {"sites": {"Ba": {"Vzz_1e21_V_per_m2": -6.46, "asymmetry": 0.0, "isotope": "137Ba", "quadrupole_coupling_size_MHz": 36.8, "highest_NQR_line_MHz": 18.4}, "Mg": {"Vzz_1e21_V_per_m2": -2.25, "asymmetry": 0.04, "isotope": "25Mg", "quadrupole_coupling_size_MHz": 10.8, "highest_NQR_line_MHz": 3.24}, "Pd": {"Vzz_1e21_V_per_m2": -6.34, "asymmetry": 0.0, "isotope": "105Pd", "quadrupole_coupling_size_MHz": 101, "highest_NQR_line_MHz": 30.4}, "Ga": {"Vzz_1e21_V_per_m2": 0.03}}}, "ground_state": {"method": "r²SCAN", "program": "our DFT code", "energy_above_hull_meV_per_atom": 44, "magnetic_order": "none"}, "notes_on_the_results": {"notes": ["At Ga, a coarser mesh of k-points changes the gradient by 28%.", "By Löwdin's projections, Ga's p orbital along the axis of Vzz holds 1.24 electrons, and the two across it 1.20 each on average. These counts move charge from anions to cations, so they compare only between sites with like neighbours, and to about 0.03 electron. In our tests an imbalance of under 0.2 electron followed the gradient poorly.", "At Ba, Mg and Pd, a coarser mesh of k-points may change the gradient by up to a quarter, or by 0.04 × 10²¹ V/m² where it is small.", "At Ga the asymmetry comes out as 0.00, with Vzz along c, and 69Ga's coupling and highest NQR line as 0.115 and 0.057 MHz. Only Vzz is given as a value, and it shows only that the gradient is near zero, since in a metal so small a one may be mostly the k-mesh's noise."]}, "run_times": {"this_property": ["Our DFT code, r²SCAN single point with electric field gradients, 2 runs (10 atoms): 10 s (9×9×9 k-mesh) and 17 s (12×12×12 k-mesh) on 16 vCPUs (AMD EPYC).", "Our DFT code, r²SCAN single point (10 atoms, 7×7×7 k-mesh): 25 s on 4 vCPUs (AMD EPYC).", "Together these used 8.9 vCPU-minutes."]}}